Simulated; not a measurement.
{"formula": "ScCo6Si6", "space_group": "P6/mmm", "property": "relaxed structure and formation energy", "method": {"name": "r²SCAN", "program": "dft", "known_error": "On alloys and other crystals with few anions or none in our tests, it missed measured formation enthalpies by 0.05 eV per atom and volumes by 1.5% on average. Its competing phases and elements may have used any of our builds. Put on one zero, their energies agreed within 0.13 meV per atom in nine of ten, but about one magnetic run in fifty ended in another state."}, "notes": ["A learned potential took the relaxation's first steps, and DFT finished it. No distortion of lower symmetry was looked for, except any that an order of spins or orbitals brings, so the crystal may be unstable against one.", "The hull is built from a list of measured and predicted phases of these elements, in the same method. Most of those were relaxed by a learned potential and then loosely by DFT, which in a few left the potential's cell as it was.", "In our tests the cohesive energies of 22 transition metals missed by 0.4 eV per atom on average, and a compound carries its elements' errors in proportion.", "The states at the Fermi level are averaged over about 0.1 eV.", "A label such as Si1 counts that element's sites, in the structure's order.", "The formation energy is relative to hcp Sc (ferromagnetic in r²SCAN, unlike the real metal; the moments lower that metal by about 40 meV per Sc atom), ferromagnetic fcc Co (lower in r²SCAN than its usual form) and diamond Si.", "Our list of phases has no other structure of this formula, so none was compared.", "r²SCAN puts the magnetic metals Cr, Fe and Co too low in energy beside many of their compounds, so one that has been made can seem unstable, most of all where that element is among its competing phases. In our tests, the formation energies of CoSb, Co₂P, Zr₂Co, HfCo₂, FeGe, FeSi and Cr₃Si lay about 0.1 to 0.2 eV per atom above measured ones, but those of Pt's alloys with Cr or Fe (CrPt₃, FePt, FePt₃ and Fe₃Pt) lay about as far below."], "values": {"formation_energy_eV_per_atom": -0.471, "energy_above_hull_meV_per_atom": 101, "cohesive_energy_eV_per_atom": 5.12, "band_gap_eV": 0.0, "states_at_fermi_level_per_eV_per_atom": 0.29, "unenhanced_sommerfeld_coefficient_mJ_per_K2_per_mol_of_atoms": 0.67, "density_g_per_cm3": 6.2, "volume_Å3_per_atom": 11.68, "magnetic_order": "none", "dimensions_of_bonding": 3, "is_polar": false, "nearest_neighbours_Å": {"Si–Si": 2.32, "Co–Si": 2.33, "Sc–Si": 2.58}, "neighbours": {"Sc": "8 Si (2 at 2.58 and 6 at 2.80 Å) and 12 Co at 3.06 Å", "Co": "6 Si (2 at 2.33, 2 at 2.34 and 2 at 2.52 Å), 4 Co at 2.42 Å and 2 Sc at 3.06 Å [distorted icosahedron]", "Si1": "6 Co at 2.34 Å, 3 Sc at 2.80 Å and 3 Si at 2.80 Å", "Si2": "6 Co at 2.33 Å and 3 Si at 2.80 Å", "Si3": "1 Si at 2.32 Å, 6 Co at 2.52 Å and 1 Sc at 2.58 Å"}, "lowest_mixture_of_other_formulas": [{"formula": "CoSi", "space_group": "P2_13", "share_of_atoms": 0.615, "formation_energy_eV_per_atom": -0.479, "structure_is_from": "the Materials Project"}, {"formula": "ScCo2Si2", "space_group": "I4/mmm", "share_of_atoms": 0.385, "formation_energy_eV_per_atom": -0.72, "structure_is_from": "the Materials Project"}], "energy_above_that_mixture_meV_per_atom": 101}, "structure": {"cell": {"a": 4.844, "c": 7.476}, "sites": [["Sc", "1a", 0, 0, 0], ["Co", "6i", 0.5, 0, 0.2503], ["Si", "2c", "1/3", "2/3", 0], ["Si", "2d", "1/3", "2/3", 0.5], ["Si", "2e", 0, 0, 0.3446]], "relaxed_in": "r²SCAN", "before_relaxation": {"source": "a guess, made by putting other elements into another crystal's structure, and relaxing or resizing it with learned potentials", "space_group": "P6/mmm", "cell": {"a": 4.846, "c": 7.451}, "sites": [["Sc", "1a", 0, 0, 0], ["Co", "6i", 0.5, 0, 0.2497], ["Si", "2c", "1/3", "2/3", 0], ["Si", "2d", "1/3", "2/3", 0.5], ["Si", "2e", 0, 0, 0.3449]]}}, "notes_on_the_results": {"notes": ["The relaxed crystal is itself among the listed phases, one built by analogy with a form of ScCo₆Ge₆.", "No lower state came from starting with parallel or opposed spins."]}, "run_times": {"relaxation_and_ground_state": ["The learned potential PET-OMat, first guess at the structure, which DFT may not use (13 atoms): 7 s on 4 vCPUs (Intel Xeon).", "r²SCAN single point, 7 runs (13 atoms): from 8 s to 29 s (both of those: 320 k-points, spin-polarised, light settings) on 4 vCPUs, summing to 1.9 min.", "r²SCAN single point, 4 runs (spin-polarised, light settings): from 10 s (26 atoms, 192 k-points) to 29 s (13 atoms, 320 k-points) on 16 vCPUs, summing to 71 s.", "r²SCAN relaxation (13 atoms, 320 k-points, 5 steps): 20 s on 16 vCPUs (Intel Xeon).", "r²SCAN single point with band energies (13 atoms, 384 k-points, bands at 138 k-points): 15 s on 16 vCPUs (Intel Xeon).", "Together these used 36 vCPU-minutes."]}}